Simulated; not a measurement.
{"material": "amorphous Si₄₆B₃₃H₂₁ at 2.183 g/cm³", "nominal_atomic_percent": {"B": 33.0, "H": 21.0, "Si": 46.0}, "how_its_cells_were_made": "Learned potentials (NEPs) cooled 6 melts of about 117 atoms (starting temperature 2200 to 2500 K) at 4.7 to 5.4 K/ps, at the stated density. Of several coolings of each, the amorphous one of lowest energy was annealed by the learned potential PET-MAD. The amorphous ones were 6 from NEP89. VASP, in r²SCAN+rVV10 without spin, then relaxed each glass's atoms at 0 K. Springs hindered gas molecules from forming while it was hot. The density is an input. So fast a quench leaves far more dangling bonds than a real film has, and the composition may really crystallise or unmix.", "cell": "Number 5 of 6. One cell's values scatter about the glass's.", "atoms_in_the_cell": {"B": 39, "H": 25, "Si": 54}, "structure": {"method": "A learned potential's quench, last relaxed in r²SCAN+rVV10 by our DFT code.", "cubic_cell_side_angstrom": 11.431, "positions_angstrom": {"B": [[3.59, 4.3, 6.72], [2.46, 1.46, 5.04], [4.71, 1.71, 7.0], [3.31, 6.5, 3.39], [2.56, 9.18, 3.64], [8.84, 6.08, 5.37], [9.54, 6.79, 8.0], [7.42, 5.85, 6.39], [3.85, 2.44, 4.42], [3.73, 2.91, 7.78], [9.27, 7.81, 5.37], [2.21, 3.3, 7.12], [9.01, 5.42, 7.01], [7.85, 6.27, 8.08], [4.6, 7.29, 4.28], [8.12, 8.65, 6.45], [8.01, 10.77, 10.39], [4.39, 3.89, 5.22], [1.49, 2.37, 5.99], [6.99, 7.43, 7.07], [2.04, 7.62, 3.22], [5.16, 0.14, 0.16], [5.26, 2.35, 5.45], [10.14, 6.62, 6.37], [10.84, 6.82, 10.03], [5.07, 3.42, 6.82], [9.78, 8.23, 7.01], [2.89, 1.51, 6.95], [4.16, 9.04, 4.29], [6.32, 10.38, 10.67], [2.98, 7.79, 4.64], [2.64, 3.54, 5.28], [4.06, 1.1, 5.54], [4.1, 9.56, 2.63], [8.34, 8.02, 8.1], [7.61, 7.31, 5.43], [4.93, 6.9, 2.6], [5.37, 8.47, 3.2], [4.81, 8.35, 1.6]], "H": [[7.26, 2.14, 6.9], [6.48, 8.8, 3.37], [6.42, 10.17, 7.99], [7.65, 5.81, 3.14], [4.46, 0.1, 4.85], [3.71, 3.07, 8.96], [6.6, 5.09, 6.05], [8.16, 8.68, 9.07], [5.17, 6.73, 5.15], [6.31, 2.12, 4.96], [4.89, 4.72, 4.55], [6.96, 7.47, 4.47], [5.4, 1.01, 7.66], [3.06, 5.35, 3.46], [3.57, 5.43, 7.1], [6.6, 11.02, 3.59], [10.47, 6.44, 8.8], [1.98, 0.69, 4.26], [2.03, 10.56, 6.25], [1.05, 6.93, 3.54], [0.08, 10.1, 5.71], [1.82, 10.07, 3.9], [5.85, 7.74, 7.3], [2.48, 0.68, 7.7], [6.03, 3.87, 7.34]], "Si": [[8.82, 0.38, 8.86], [9.53, 10.06, 0.09], [1.34, 9.0, 0.52], [9.1, 5.15, 3.64], [8.61, 2.88, 3.35], [3.01, 9.88, 7.14], [6.68, 5.61, 9.63], [10.7, 5.83, 1.99], [9.89, 8.67, 3.66], [4.81, 10.18, 5.73], [2.2, 1.88, 11.03], [0.92, 4.22, 4.59], [6.32, 3.27, 9.81], [9.82, 3.42, 11.04], [0.49, 5.85, 6.14], [11.06, 0.84, 8.45], [11.01, 2.06, 6.32], [2.0, 7.63, 6.4], [11.09, 8.79, 10.36], [9.39, 1.28, 4.92], [8.5, 2.65, 9.12], [4.79, 11.0, 9.57], [1.74, 11.35, 0.94], [0.13, 9.16, 6.88], [3.03, 7.45, 1.41], [9.79, 10.97, 3.44], [10.86, 0.18, 1.47], [2.85, 7.46, 8.64], [7.54, 6.71, 0.36], [4.69, 6.77, 9.93], [3.99, 11.38, 1.77], [4.49, 1.68, 10.36], [7.96, 0.86, 6.7], [9.95, 3.75, 7.55], [8.47, 8.69, 1.71], [0.2, 7.96, 2.35], [7.63, 10.74, 2.54], [0.6, 3.93, 2.31], [0.35, 2.6, 9.8], [6.94, 10.27, 6.59], [0.66, 10.25, 8.85], [2.99, 5.62, 11.36], [7.49, 2.61, 0.22], [6.41, 5.6, 2.1], [9.71, 5.79, 11.32], [2.69, 3.54, 1.17], [7.08, 0.37, 0.58], [1.28, 6.04, 9.74], [5.79, 8.47, 11.31], [4.25, 2.26, 2.49], [0.82, 4.37, 8.15], [6.49, 3.22, 2.25], [2.84, 9.7, 9.48], [10.27, 2.44, 1.71]]}}, "density": {"method": "It's an input.", "g_per_cm3": 2.18}, "pressure": {"method": "The static pressure at that density, in r²SCAN+rVV10 by our DFT code.", "known_error": "It was within 1.5 GPa of VASP's in 19 films. It depends on the quench, and isn't a prediction of a deposited film's stress.", "gpa": 2.1}, "thermal_conductivity": {"method": "Calculated by the harmonic theory of Allen and Feldman, in r²SCAN+rVV10 without spin, by our plane-wave PAW DFT code. That relaxed the cell's atoms again at its volume, to 0.003 eV/Å, and found its force constants by perturbation theory, at 500 eV and the k-point (¼, ¼, ¼). They were interpolated to 4×4×4 wavevectors. The long-ranged forces of the Born charges are left out in this cell, where the filled and empty levels at that k-point, which may be a defect's, lie within 0.5 eV, and the levels there are smeared by 0.05 eV. A mode's diffusivity sums its couplings to the others by the heat flux, and we gave that sum's delta function a Gaussian's standard deviation of 1.4 meV, which is four spacings of the lower half of the modes. The modes have Bose–Einstein statistics, and the structure is frozen at every temperature. Anharmonicity, the long free paths of sound waves, any electrons' heat and a film's interfaces are left out.", "known_error": "It failed its check, and can read far too low. For 17 films of silicon nitride, silicon and carbon at room temperature, it gave a median 0.7 of the measured value, and 0.4 to 1.0 for eight in ten. It told them apart no better than one constant does. Hydrogenated silicon came out at a third of the measured value, and a bulk diamond-like carbon at under a tenth. Three carbon films read 0.8 to 1.5 at room temperature, and 0.4 to 0.9 at 100 K.", "cautions": ["Some of these results are doubtful; see the notes after them."], "at_300_k_w_per_m_k": 0.627, "along_x_y_and_z_at_300_k_w_per_m_k": [0.675, 0.634, 0.572], "by_temperature_w_per_m_k": {"100 K": 0.368, "150 K": 0.486, "200 K": 0.556, "250 K": 0.599, "300 K": 0.627, "400 K": 0.661, "500 K": 0.679, "600 K": 0.689}, "notes_on_the_results": {"cautions": ["In this cell, halving or doubling the Gaussian changes the value at 100 K by 14%."]}}, "run_times": ["r²SCAN+rVV10 relaxation, perturbation theory and Allen–Feldman sums in our DFT code (118 atoms): 643 s on 16 vCPUs (AMD EPYC)."]}